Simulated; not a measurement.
{"formula": "C26H22Ag2F14O4S2", "space_group": "P-1", "property": "orbital make-up of the electronic states", "method": {"name": "r²SCAN+rVV10, with Löwdin's projections of the states", "program": "our DFT code", "known_error": "In our tests on 61 crystals, our DFT code and VASP agreed within 0.05 eV on a centre and 1 point on a share nine times in ten, but another choice of orbitals often changes a share by 10 to 60% of itself, and typically moves a centre by 0.1 eV, or by 0.3 for an early metal's d and 0.7 for a metal's p."}, "notes": ["Our DFT code projects the states on free atoms' orbitals, made orthogonal by Löwdin's method, and our own script averages over energy, so counts and shares are approximate.", "A shell's centre is the mean energy of the middle 80% of its filled states, over all its element's atoms, and its marks are the means around their 10% and 90% points. Its count includes its share of the bonds, so a formally empty shell has one too.", "Energies are from the valence-band top, and states are counted down to −12 eV. A shell may have gaps between its marks, so its centre is a mean and needn't be a level. Weight in a distant band can pull a mark far out, and the centre too.", "The shares of the highest filled and the lowest empty state are means over any states that are degenerate with them. Those within 0.3 eV can differ, since a flatter band nearby can outweigh that state.", "The rest of the states lies in shells that aren't named, such as most elements' outer s, or in no orbital, as between the atoms. At the lowest empty state it is so large that the named shells are a poor description. Most metals' empty p shells aren't projected on, so their neighbours' counts and shares take in part of that weight.", "The remaining notes are on the crystal's structure and ground state.", "r²SCAN+rVV10 puts Cu's and Ag's filled d levels too high, so such a compound's gap is typically 0.6 to 1.1 eV too narrow, and can close."], "caution": "Some of these results are doubtful; see the notes after them.", "values": {"filled_shells": {"Ag 4d": {"electrons_per_atom": 9.9, "centre_eV": -2.43, "lower_mark_eV": -3.8, "upper_mark_eV": -1.0}, "H 1s": {"electrons_per_atom": 0.7, "centre_eV": -5.76, "lower_mark_eV": -10.3, "upper_mark_eV": -3.1}, "C 2p": {"electrons_per_atom": 2.5, "centre_eV": -5.66, "lower_mark_eV": -10.4, "upper_mark_eV": -1.9}, "O 2p": {"electrons_per_atom": 4.7, "centre_eV": -4.12, "lower_mark_eV": -7.7, "upper_mark_eV": -1.4}, "S 3p": {"electrons_per_atom": 4.0, "centre_eV": -3.73, "lower_mark_eV": -7.3, "upper_mark_eV": -0.3}, "F 2p": {"electrons_per_atom": 5.0, "centre_eV": -6.89, "lower_mark_eV": -10.4, "upper_mark_eV": -5.0}}, "shares_within_0.3_eV_of_the_valence_band_top_percent": {"Ag 4d": 34, "S 3p": 32, "C 2p": 16, "O 2p": 12, "H 1s": 1, "F 2p": 1, "the rest": 4}, "shares_within_0.3_eV_of_the_conduction_band_bottom_percent": {"C 2p": 63, "O 2p": 4, "S 3p": 4, "Ag 4d": 1, "H 1s": 1, "the rest": 27}, "shares_of_the_highest_filled_state_percent": {"S 3p": 48, "Ag 4d": 31, "C 2p": 19, "H 1s": 1, "the rest": 2}, "shares_of_the_lowest_empty_state_percent": {"C 2p": 39, "O 2p": 9, "S 3p": 4, "Ag 4d": 3, "F 2p": 1, "H 1s": 1, "the rest": 44}}, "structure": {"cell": {"a": 4.825, "b": 11.876, "c": 13.113, "alpha": 96.92, "beta": 88.45, "gamma": 97.9}, "sites": [["Ag", "2i", 0.254, 0.0495, 0.4478], ["H", "2i", 0.0017, 0.6746, 0.5715], ["H", "2i", 0.0491, 0.314, 0.0795], ["H", "2i", 0.1, 0.2866, 0.2609], ["H", "2i", 0.1542, 0.7324, 0.4616], ["H", "2i", 0.2008, 0.4891, 0.5414], ["H", "2i", 0.3375, 0.7998, 0.0237], ["H", "2i", 0.3057, 0.5305, 0.4205], ["H", "2i", 0.3233, 0.0599, 0.0561], ["H", "2i", 0.3823, 0.2998, 0.4908], ["H", "2i", 0.3688, 0.0328, 0.2382], ["H", "2i", 0.4939, 0.6576, 0.6291], ["C", "2i", 0.0728, 0.7619, 0.7832], ["C", "2i", 0.1009, 0.747, 0.8857], ["C", "2i", 0.1298, 0.153, 0.6732], ["C", "2i", 0.2235, 0.2266, 0.7759], ["C", "2i", 0.1916, 0.7201, 0.5411], ["C", "2i", 0.3172, 0.8113, 0.9438], ["C", "2i", 0.266, 0.8406, 0.7387], ["C", "2i", 0.3648, 0.3485, 0.7605], ["C", "2i", 0.3888, 0.4363, 0.8585], ["C", "2i", 0.375, 0.5324, 0.4997], ["C", "2i", 0.4395, 0.6562, 0.5482], ["C", "2i", 0.5067, 0.8904, 0.8992], ["C", "2i", 0.4827, 0.9055, 0.7965], ["O", "2i", 0.1098, 0.9009, 0.327], ["O", "2i", 0.3137, 0.1561, 0.6043], ["S", "2i", 0.2372, 0.8643, 0.608], ["F", "2i", 0.005, 0.2373, 0.8415], ["F", "2i", 0.1398, 0.4628, 0.8911], ["F", "2i", 0.2127, 0.391, 0.6921], ["F", "2i", 0.4081, 0.173, 0.8218], ["F", "2i", 0.3745, 0.6552, 0.2774], ["F", "2i", 0.5094, 0.3943, 0.9336], ["F", "2i", 0.5482, 0.5322, 0.8371]], "relaxed_in": "r²SCAN+rVV10", "starting_structure": "a measured one from the Crystallography Open Database"}, "ground_state": {"method": "r²SCAN+rVV10", "program": "our DFT code", "energy_above_hull_meV_per_atom": 276, "magnetic_order": "none"}, "notes_on_the_results": {"notes": ["What a shell has below the lowest energy that is counted, as in the 2s bands of N, O and F, is left out, so its count can be short. That limit may run through a band here, so the marks and centres of H 1s, C 2p and F 2p may depend on it.", "The remaining notes are on the crystal's structure and ground state.", "Its volume ends 6% smaller than in the measured structure from which it began. The calculation leaves out thermal and zero-point expansion."]}, "run_times": {"this_property": ["Our DFT code, r²SCAN+rVV10 single point with density of states (70 atoms, 54 k-points, 300-point k-mesh for the density of states): 4.1 min on 16 vCPUs (AMD EPYC)."]}}